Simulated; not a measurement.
{"formula": "Y3RuO7", "space_group": "Amm2", "property": "lattice thermal conductivity", "of": {"temperature_K": 300}, "method": {"name": "the phonons' Boltzmann equation with three-phonon, four-phonon and isotope scattering but none by spins, and wave-like tunnelling between branches, on forces from r²SCAN", "program": "The DFT code, phono3py 4.13 and FourPhonon 1.3, with our own scripts for the force constants", "known_error": "In our test of r²SCAN near 300 K on 7 crystals with such strongly damped phonons, it was typically a factor of 1.4 from the measured value, and mostly too low. None of those was a metal or a magnet, or held hydrogen."}, "notes": ["The crystal is taken as perfectly ordered, and any mixing of its elements on one kind of site, as in a solid solution, would usually lower the conductivity, and greatly if their masses differ widely.", "The conductivity is a mean over directions, for the perfect lattice as it is at 0 K, whether or not that survives to this temperature.", "The force constants were fitted to the forces in 36 randomly displaced supercells, with Born charges found by perturbation theory with PBEsol+U, on the crystal as relaxed in that, with a U of 3.5 eV on Ru.", "The strongest bonds set the cubic forces' share, which says little of a loosely held atom.", "The carriers' medians are weighted by the heat that each mode carries, and that of the free path needn't be the product of the other two. These medians follow whichever modes still carry the heat, so more scattering can raise them.", "Branches are counted from the lowest at each wavevector.", "The phonons' mesh has 250 wavevectors, and a listed mode's share of the heat is that of all its equivalent wavevectors together. The modes nearest Γ also stand for the longer waves that the mesh misses, so their shares, and those of the lowest frequencies, depend on the mesh. The four-phonon rates are sampled at random, so the lifetime and share of a mode that is scattered mostly that way can be far off.", "Tunnelling between branches is in the conductivity, and is left out of the shares of the heat and of the medians.", "The grains' walls are taken to scatter every phonon. The values by axis within one grain have the bulk crystal's tunnelling.", "An element's sites are numbered in the order in which the structure lists them.", "The heat capacity and the diffusivity too are the vibrations' alone.", "Wavevectors q are in the reciprocal axes of the conventional cell. After ≡ comes the shortest equivalent one.", "The remaining notes are on the crystal's structure and ground state.", "r²SCAN can choose the wrong magnetic order, or give one to a crystal that really has none."], "caution": "Some of these results are doubtful; see the notes after them.", "values": {"conductivity_W_per_m_K": 2.3, "conductivity_by_axis_W_per_m_K": {"a": 3.2, "b": 2.0, "c": 1.8}, "isotopically_pure_conductivity_W_per_m_K": 2.3, "conductivity_in_100_nm_grains_W_per_m_K": 1.9, "conductivity_by_axis_within_one_100_nm_grain_W_per_m_K": {"a": 2.5, "b": 1.7, "c": 1.6}, "frequency_below_which_heat_is_carried_in_100_nm_grains_cm-1": {"50%": 79, "90%": 339}, "percent_of_heat_by_the_lowest_three_branches_in_100_nm_grains": 51, "lattice_thermal_diffusivity_mm2_per_s": 0.91, "isochoric_heat_capacity_MJ_per_m3_K": 2.56, "heat_carriers": {"median_free_path_nm": 13, "median_speed_km_per_s": 3.3, "median_lifetime_ps": 3.6, "percent_of_heat_capacity_that_carries_half_the_heat": 0.41}, "frequency_below_which_heat_is_carried_cm-1": {"50%": 62, "90%": 279}, "percent_of_heat_by_frequency_cm-1": {"0 to 50": 42, "50 to 100": 24, "100 to 150": 11, "150 to 200": 6, "200 to 250": 5, "250 to 300": 3, "300 to 350": 2, "350 to 400": 1, "400 to 450": 1, "450 to 500": 1, "over 500": 5}, "percent_of_heat_by_branch": {"1": 23, "2": 28, "3": 12, "4": 2, "5": 3, "6": 2, "7 to 66": 31}, "modes_that_carry_the_most_heat": [{"branch": 1, "at": "q = (1/5, 0, 0)", "equivalent_wavevectors": 2, "frequency_cm-1": 33, "speed_km_per_s": 3.5, "lifetime_ps": 37, "percent_of_heat": 6.9}, {"branch": 2, "at": "q = (0, 1/5, 0)", "equivalent_wavevectors": 2, "frequency_cm-1": 27, "speed_km_per_s": 4.2, "lifetime_ps": 41, "percent_of_heat": 6.8}, {"branch": 3, "at": "q = (1/5, 0, 0)", "equivalent_wavevectors": 2, "frequency_cm-1": 65, "speed_km_per_s": 6.5, "lifetime_ps": 9.8, "percent_of_heat": 6.5}, {"branch": 2, "at": "q = (1/5, 0, 0)", "equivalent_wavevectors": 2, "frequency_cm-1": 39, "speed_km_per_s": 4.2, "lifetime_ps": 19, "percent_of_heat": 5.2}, {"branch": 2, "at": "q = (1/5, 1/5, 0)", "equivalent_wavevectors": 4, "frequency_cm-1": 43, "speed_km_per_s": 3.5, "lifetime_ps": 14, "percent_of_heat": 4.1}, {"branch": 1, "at": "q = (0, 0, 1/5)", "equivalent_wavevectors": 2, "frequency_cm-1": 33, "speed_km_per_s": 3.5, "lifetime_ps": 19, "percent_of_heat": 3.6}, {"branch": 1, "at": "q = (0, 1/5, 0)", "equivalent_wavevectors": 2, "frequency_cm-1": 25, "speed_km_per_s": 3.8, "lifetime_ps": 24, "percent_of_heat": 3.1}, {"branch": 2, "at": "q = (0, 1/5, 1/5)", "equivalent_wavevectors": 4, "frequency_cm-1": 42, "speed_km_per_s": 3.6, "lifetime_ps": 9.1, "percent_of_heat": 2.8}], "heat_capacity_weighted_anharmonic_linewidth_percent_of_frequency": 5.6, "cubic_forces_at_classical_thermal_displacements_percent_of_harmonic": 15, "four_phonon_percent_of_heat_carrying_phonons_scattering": 25, "tunnelling_percent_of_conductivity": 32}, "structure": {"cell": {"a": 7.319, "b": 10.437, "c": 7.344}, "sites": [["Y", "4c", 0.2477, 0, 0], ["Y", "4d", 0, 0.2228, 0.3244], ["Y", "4e", 0.5, 0.2297, 0.7377], ["Ru", "4c", 0.2514, 0, 0.5339], ["O", "2a", 0, 0, 0.4536], ["O", "2b", 0.5, 0, 0.6233], ["O", "4d", 0, 0.1344, 0.0525], ["O", "4e", 0.5, 0.1326, 0.0079], ["O", "8f", 0.2139, 0.1274, 0.7287], ["O", "8f", 0.289, 0.1305, 0.3552]], "relaxed_in": "r²SCAN", "starting_structure": "a guess, made by putting other elements into another crystal's structure, and relaxing or resizing it with learned potentials"}, "ground_state": {"method": "r²SCAN", "program": "dft", "energy_above_hull_meV_per_atom": 0, "magnetic_order": "antiferromagnetic"}, "notes_on_the_results": {"notes": ["The forces are those of the antiferromagnetic state that was calculated, at 0 K. Its spins then have less symmetry than the crystal, so the fit averages the force constants over their domains, and misses the harmonic forces by 0.3%. Heat that the spins carry is left out, and so is their scattering of phonons. That scattering would lower the lattice's part, above all where the spins are disordered. In our test at 300 K, MnF₂, MnO and MnTe, and NiO and Fe₂O₃ with a U, came out at 0.7 to 1.4 times their measured conductivities, but Cr₂O₃ at 3.4 times.", "The conductivity would be 36% higher without four-phonon scattering, and unchanged in the relaxation-time approximation.", "Our own correction for the longest sound waves, which phono3py's mesh samples poorly, gives 13% of the conductivity.", "Tunnelling isn't calculated again for the mean values without four-phonon scattering, with one isotope of each element and in grains, but is held at 0.74 W/(m K).", "By the fitted force constants, the lowest optical mode at Γ is 87 cm⁻¹, moving the atoms mostly along c, with 93% of its kinetic energy on Y (93% on Y1); and the lowest mode of the waves that double the cell, at the zone-boundary point q = (0, 0, 1) ≡ (0, 1, 0), is 29 cm⁻¹, with 69% of its kinetic energy on O (48% on O6 and 11% on O5) and 30% on Y (15% on Y2). Under 40 cm⁻¹ the fit can be off by tens of cm⁻¹, and can hide a weak instability.", "At 300 K its phonons are strongly damped. Heat then also shifts their frequencies, which is left out, and can change the value by a third or more.", "A separate calculation of its harmonic spectrum, by frozen waves, found no imaginary mode at its own wavevectors.", "The remaining notes are on the crystal's structure and ground state.", "The crystal's relaxation began in space group Cmcm with 22 atoms in the primitive cell, and didn't keep that symmetry.", "The pattern of the opposed spins is in doubt, since the order that was lowest in rougher runs seems to lack a change of structure by which the ground state gained.", "Without a U, the gap in r²SCAN of a compound with moments on an open d shell can be several times too narrow.", "The ground state leaves out spin–orbit coupling, which is strong on Ru, and can change or remove the moments, and with them the order and any gap."]}, "run_times": {"this_property": ["Drawing of randomly displaced supercells: 5 s on 4 vCPUs (AMD EPYC).", "r²SCAN single point, 40 runs (spin-polarised): from 54 s (132 atoms, 4 k-points) to 8.8 min (220 atoms, 9 k-points) on 16 vCPUs (AMD EPYC), summing to 95 min.", "PBEsol+U single point, 3 runs (spin-polarised): from 29 s (22 atoms, 144 k-points) to 90 s (44 atoms, 81 k-points) on 16 vCPUs (AMD EPYC), summing to 2.5 min.", "PBEsol+U relaxation (44 atoms, 24 k-points, spin-polarised, 6 steps): 86 s on 16 vCPUs (AMD EPYC).", "PBEsol+U single point with band energies, 2 runs (22 atoms, 144 k-points, spin-polarised): 35 s (bands at 57 k-points) and 39 s (bands at 76 k-points) on 16 vCPUs (AMD EPYC).", "PBEsol+U DFPT permittivity and Born charges with their ground state (22 atoms, 72 k-points, 288-point k-mesh for the field's response in a reduced basis, spin-polarised): 5.8 min on 16 vCPUs (AMD EPYC).", "phono3py and FourPhonon, phonon Boltzmann transport with three-phonon scattering and randomly sampled four-phonon processes, after a fit of force constants to given forces (22 atoms, 250 three-phonon q-points): 6.4 min on 16 vCPUs (AMD EPYC).", "Together these used 30 vCPU-hours."]}}